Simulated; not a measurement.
{"material": "amorphous Ge₁₂Te₅₁Se₃₇", "family": "selector and phase-change alloys", "design": {"base": "Te", "second": "Se", "second_percent": 37, "third": "Ge", "third_percent": 12, "fourth": null, "fourth_percent": 0}, "nominal_atomic_percent": {"Ge": 12.0, "Se": 37.0, "Te": 51.0}, "method": "One cell of this glass, which learned potentials quenched from the melt and DFT then relaxed. One cell's values scatter about the glass's. The melts were cooled under a load, which was chosen to bring six trial glasses near their measured densities. So fast a quench leaves more disorder than a real glass has, and the composition may really crystallise or unmix. The cells were relaxed in r²SCAN+rVV10 at one k-point, without spin, first by VASP and then more tightly by our DFT code, which moved this cell's atoms by up to 0.09 Å. The density, the neighbours, the spectrum and HSE06's levels are our DFT code's, of the cells as it left them. The moduli, the formation energy and any dielectric constant are VASP's, of the cells as VASP had left them. A cell counts as relaxed if no force is over 0.15 eV/Å. A learned potential proposes how the ions follow a strain or a field, and directions in which it slides are pinned. That can leave one cell's modulus a fifth too high. The moduli are Voigt's averages, an upper bound. Neighbours are counted within 0.4 Å of the sum of their covalent radii but not across four-membered rings, and their means are over the atoms. The mean bond length averages each kind of bond's median. The formation energy is from the elements' crystals and molecules, whose runs had their own cutoff and k-meshes, with no correction. The electrons' responses are plain r²SCAN's. The spectrum is our DFT code's, of independent electrons on a 2×2×2 mesh, with the empty bands raised by HSE06's shift. Tauc's line is fitted where α is 100,000 to 400,000 per cm. The index is at 1550 nm, from that spectrum alone. The index leaves out the defects' absorption, below the Tauc gap or under 0.25 eV in r²SCAN. From that cut up to the foot of the range of Tauc's fit, or to 0.2 eV above the cut if that is higher, ε₂ is capped by a curve of Tauc's form, (1 − cut/E)², which is scaled to meet the spectrum there, so that ε₂ falls to zero with no step. That shape is a choice. The cut, and the share of ε₂ that the cap keeps, are the whole glass's. A nearly gapless cell's index can be a fifth from the others'. In plain r²SCAN this cell's gap is 0.29 eV at Γ, but 0.17 eV on the spectrum's mesh, so a gap at Γ overstates its band gap.", "check_against_measurements": {"summary": "Against measurements on chalcogenide films and glasses, this method's mean error, and its root-mean-square error in a change, were: density 3% low and 4% (32 cases, and 1 with no value); Young's modulus 14% low and 20% (32 cases); index 7% high and 11% (18 cases); dielectric constant κ 4% high and 24% (8 cases, and 2 with no value); Tauc gap 22% low and 29% (27 cases). Over amorphous materials of all sorts, they were 1% high and 2% for 50 bond lengths, and 1% high and 13% for 53 coordination numbers. Between like materials the Tauc gap did no better than predicting no change. There were too few cases to judge dielectric constant κ. No formation energy or thermal conductivity was compared. The check didn't have the cap on the spectrum, or our DFT code's relaxation, spectra and levels, so the errors with those are untested.", "properties": {"density": {"bar": "met", "least_change_taken_as_resolved": "10%"}, "Young's modulus": {"bar": "missed, with an error in a change of 20%, against a bar of 13% and 44% for predicting no change", "least_change_taken_as_resolved": "22%"}, "refractive index": {"bar": "missed, with an error in a change of 11%, against a bar of 3.5% and 22% for predicting no change", "least_change_taken_as_resolved": "13%"}, "mean bond length": {"bar": "missed, with an error in a change of 2.7% among films, against a bar of 2% and 22% for predicting no change", "least_change_taken_as_resolved": "4%"}, "mean coordination number": {"bar": "missed, with an error in a change of 13% (15% among films), against a bar of 10% and 69% for predicting no change", "least_change_taken_as_resolved": "17%"}}, "failed": {"Tauc gap, between like materials": "an error in a change of 29%, against a bar of 9% and 24% for predicting no change"}}, "atoms_in_the_cell": {"Ge": 12, "Se": 37, "Te": 51}, "density_g_per_cm3": 5.065, "youngs_modulus_gpa": null, "mean_coordination": 2.3, "mean_bond_length_angstrom": 2.584, "formation_energy_ev_per_atom": 0.003, "refractive_index": null, "tauc_gap_ev": 0.877, "bulk_modulus_gpa": null, "shear_modulus_gpa": null, "hse06_gap_between_levels_at_gamma_ev": 0.485, "failures": ["It gave no response to a field. As VASP had left it, its gap in r²SCAN is under 0.25 eV on the spectrum's finer mesh, which is too narrow for a finite field, and its response is left out."], "structure_from_the_learned_potential": {"cubic_cell_side_angstrom": 14.912, "positions_angstrom": {"Ge": [[5.084, 2.224, 11.918], [9.323, 12.32, 8.561], [1.746, 4.691, 3.456], [11.992, 10.528, 2.941], [6.68, 14.61, 8.243], [10.195, 1.278, 3.06], [1.438, 2.645, 12.211], [3.088, 2.865, 8.623], [3.147, 14.296, 7.327], [0.422, 11.819, 3.87], [12.32, 14.064, 3.481], [11.605, 11.043, 6.871]], "Se": [[14.185, 9.777, 3.405], [0.97, 13.703, 8.065], [7.465, 12.646, 7.141], [4.139, 9.604, 8.509], [0.829, 0.853, 13.666], [6.671, 1.574, 6.83], [12.124, 12.541, 1.686], [9.953, 10.033, 8.342], [7.161, 2.673, 12.927], [14.707, 4.308, 12.639], [3.742, 13.035, 5.348], [1.421, 1.831, 9.993], [3.449, 3.568, 13.08], [13.549, 8.553, 13.318], [8.157, 0.409, 9.935], [4.416, 14.876, 12.4], [6.775, 8.937, 2.334], [14.022, 13.48, 5.027], [13.769, 10.289, 7.342], [12.51, 1.315, 2.502], [1.202, 4.955, 1.13], [12.409, 5.526, 0.089], [9.293, 3.123, 4.355], [0.76, 9.614, 13.338], [0.401, 3.084, 4.456], [1.217, 0.309, 2.509], [2.532, 9.199, 1.436], [2.561, 5.01, 7.674], [11.072, 6.654, 3.513], [5.266, 2.97, 9.642], [3.931, 3.896, 3.635], [5.494, 11.407, 11.648], [10.514, 10.482, 4.813], [2.929, 1.616, 6.604], [11.308, 13.295, 7.638], [4.573, 13.977, 9.185], [10.204, 14.339, 4.541]], "Te": [[11.572, 4.274, 9.992], [11.748, 2.088, 13.294], [1.315, 7.059, 4.531], [0.08, 5.773, 10.554], [6.3, 6.859, 7.941], [9.452, 5.921, 13.065], [10.702, 4.753, 1.884], [2.356, 1.679, 0.713], [4.702, 10.616, 0.512], [2.181, 11.044, 5.653], [2.697, 6.725, 10.846], [1.628, 12.75, 1.751], [6.925, 2.795, 3.252], [13.405, 8.451, 10.75], [12.092, 11.068, 10.698], [12.037, 2.883, 6.022], [13.431, 7.675, 7.395], [6.871, 12.691, 14.596], [5.686, 9.139, 10.537], [2.514, 7.749, 13.482], [8.067, 5.079, 6.674], [7.686, 13.014, 2.308], [7.455, 7.941, 13.601], [13.114, 12.417, 12.892], [10.789, 8.827, 1.355], [8.654, 1.281, 0.936], [8.191, 4.426, 11.201], [7.271, 7.116, 4.236], [4.925, 14.879, 14.905], [6.522, 0.264, 4.607], [10.102, 6.662, 9.575], [3.663, 7.985, 3.414], [14.024, 14.256, 11.033], [8.725, 13.011, 10.984], [9.986, 10.948, 14.475], [10.439, 6.7, 6.852], [5.406, 6.155, 13.247], [9.77, 9.923, 11.965], [11.852, 1.084, 10.755], [14.179, 6.544, 1.685], [1.582, 12.296, 10.118], [6.694, 9.123, 6.289], [13.422, 4.295, 7.984], [10.384, 14.791, 14.216], [3.417, 11.601, 13.153], [13.248, 4.708, 4.207], [4.581, 5.233, 6.052], [6.193, 11.001, 3.732], [7.467, 5.443, 1.697], [1.8, 9.556, 9.605], [4.777, 5.403, 1.008]]}}, "structure_relaxed_by_dft": {"cubic_cell_side_angstrom": 15.004, "positions_angstrom": {"Ge": [[5.039, 2.19, 12.067], [9.589, 12.364, 8.51], [1.67, 4.612, 3.433], [12.192, 10.718, 2.835], [6.804, 14.604, 8.312], [10.084, 1.351, 3.056], [1.422, 2.635, 12.323], [3.109, 2.744, 8.733], [3.243, 14.267, 7.374], [0.487, 12.121, 3.722], [12.326, 14.251, 3.479], [11.885, 11.077, 6.822]], "Se": [[14.449, 10.049, 3.073], [1.084, 13.591, 8.095], [7.714, 12.759, 7.104], [4.177, 9.663, 8.647], [0.758, 0.952, 13.862], [6.808, 1.565, 7.014], [12.214, 12.777, 1.636], [10.214, 10.077, 8.263], [7.121, 2.753, 12.955], [14.705, 4.258, 12.622], [3.803, 13.232, 5.26], [1.427, 1.748, 10.112], [3.424, 3.587, 13.186], [13.683, 8.506, 13.312], [8.202, 0.25, 10.11], [4.429, 14.914, 12.512], [6.617, 8.983, 2.419], [14.069, 13.625, 4.982], [14.031, 10.228, 7.278], [12.413, 1.405, 2.458], [0.844, 4.562, 1.196], [12.527, 5.707, 0.185], [9.319, 3.235, 4.374], [0.857, 9.377, 13.556], [0.174, 3.367, 4.781], [0.849, 0.706, 2.606], [2.588, 9.046, 1.492], [2.53, 4.878, 7.755], [10.775, 6.852, 3.467], [5.275, 2.765, 9.752], [3.749, 3.623, 3.744], [5.675, 11.477, 11.825], [10.785, 10.594, 4.758], [3.016, 1.526, 6.709], [11.585, 13.336, 7.606], [4.708, 13.827, 9.18], [10.197, 14.484, 4.542]], "Te": [[11.593, 4.24, 10.053], [11.743, 2.093, 13.455], [1.401, 7.071, 4.284], [14.944, 5.633, 10.487], [6.164, 6.908, 7.937], [9.721, 5.464, 13.025], [10.95, 4.871, 1.963], [2.236, 1.911, 0.84], [4.11, 11.01, 0.84], [2.282, 11.195, 5.362], [2.584, 6.545, 10.878], [1.728, 13.374, 1.792], [6.842, 2.985, 3.469], [13.542, 8.497, 10.733], [12.235, 11.107, 10.801], [12.036, 2.731, 5.942], [13.514, 7.683, 7.349], [7.111, 12.884, 14.757], [5.94, 9.323, 10.511], [2.251, 7.212, 13.551], [8.023, 5.121, 6.804], [7.861, 12.938, 2.378], [8.245, 7.76, 13.899], [13.253, 12.501, 12.971], [10.782, 9.117, 1.33], [8.514, 1.53, 0.978], [8.017, 4.501, 11.156], [7.217, 7.219, 4.302], [5.041, 14.862, 14.98], [6.651, 0.439, 4.712], [10.146, 6.648, 9.696], [3.964, 7.888, 3.398], [14.201, 14.425, 11.237], [8.895, 12.931, 10.956], [10.16, 11.196, 14.47], [10.386, 6.675, 6.953], [5.579, 7.312, 13.43], [9.985, 9.771, 12.145], [11.968, 1.044, 10.953], [14.376, 6.726, 1.907], [1.767, 12.442, 10.266], [6.744, 9.174, 6.463], [13.379, 4.071, 7.998], [10.017, 0.049, 14.232], [3.477, 11.318, 13.163], [13.088, 4.809, 4.288], [4.403, 5.156, 6.005], [6.167, 11.137, 3.759], [7.466, 5.635, 1.769], [1.873, 9.733, 9.797], [5.06, 5.473, 0.574]]}}, "structure_as_vasp_had_left_it": {"cubic_cell_side_angstrom": 15.006, "positions_angstrom": {"Ge": [[5.031, 2.209, 12.076], [9.629, 12.374, 8.527], [1.648, 4.601, 3.431], [12.193, 10.737, 2.827], [6.832, 14.605, 8.332], [10.074, 1.368, 3.056], [1.399, 2.615, 12.306], [3.113, 2.733, 8.723], [3.262, 14.251, 7.373], [0.485, 12.13, 3.709], [12.321, 14.273, 3.487], [11.929, 11.098, 6.826]], "Se": [[14.457, 10.067, 3.009], [1.102, 13.561, 8.093], [7.752, 12.763, 7.12], [4.224, 9.67, 8.671], [0.732, 0.928, 13.845], [6.869, 1.57, 7.037], [12.191, 12.805, 1.638], [10.271, 10.087, 8.278], [7.09, 2.828, 12.985], [14.686, 4.245, 12.599], [3.819, 13.221, 5.253], [1.426, 1.725, 10.093], [3.387, 3.585, 13.188], [13.717, 8.486, 13.309], [8.206, 0.245, 10.154], [4.435, 14.927, 12.524], [6.608, 8.962, 2.426], [14.075, 13.637, 4.978], [14.08, 10.24, 7.265], [12.403, 1.422, 2.45], [0.818, 4.569, 1.19], [12.496, 5.731, 0.196], [9.311, 3.261, 4.372], [0.898, 9.333, 13.535], [0.146, 3.339, 4.759], [0.847, 0.707, 2.604], [2.587, 9.009, 1.473], [2.521, 4.861, 7.732], [10.777, 6.876, 3.487], [5.275, 2.775, 9.758], [3.733, 3.614, 3.745], [5.721, 11.486, 11.844], [10.81, 10.611, 4.769], [3.046, 1.509, 6.699], [11.623, 13.358, 7.618], [4.729, 13.82, 9.185], [10.193, 14.514, 4.56]], "Te": [[11.575, 4.214, 10.036], [11.695, 2.106, 13.428], [1.374, 7.057, 4.306], [14.931, 5.629, 10.463], [6.159, 6.904, 7.957], [9.697, 5.508, 13.046], [10.912, 4.893, 1.974], [2.214, 1.92, 0.82], [4.128, 10.977, 0.85], [2.283, 11.191, 5.343], [2.59, 6.497, 10.818], [1.716, 13.38, 1.775], [6.83, 3.001, 3.475], [13.564, 8.491, 10.716], [12.27, 11.122, 10.811], [12.03, 2.72, 5.939], [13.539, 7.701, 7.371], [7.084, 12.895, 14.791], [6.008, 9.334, 10.521], [2.256, 7.145, 13.51], [8.028, 5.107, 6.837], [7.86, 12.932, 2.407], [8.215, 7.806, 13.89], [13.277, 12.506, 12.997], [10.778, 9.131, 1.332], [8.491, 1.545, 0.982], [8.011, 4.545, 11.154], [7.211, 7.196, 4.302], [5.003, 14.879, 15.003], [6.669, 0.447, 4.735], [10.158, 6.65, 9.708], [3.937, 7.873, 3.413], [14.219, 14.435, 11.256], [8.916, 12.919, 10.979], [10.163, 11.212, 14.471], [10.377, 6.67, 6.957], [5.53, 7.346, 13.406], [10.007, 9.775, 12.147], [11.958, 1.018, 10.94], [14.347, 6.729, 1.924], [1.786, 12.436, 10.278], [6.755, 9.162, 6.462], [13.383, 4.057, 7.992], [9.974, 0.055, 14.222], [3.511, 11.274, 13.162], [13.072, 4.812, 4.285], [4.407, 5.148, 5.992], [6.163, 11.113, 3.782], [7.428, 5.625, 1.75], [1.908, 9.72, 9.806], [5.01, 5.514, 0.561]]}}, "electronic_dielectric_constant": null, "notes_on_the_results": {"why_null": "Values of refractive_index that aren't known to be sound are left out. Values of youngs_modulus_gpa, bulk_modulus_gpa and shear_modulus_gpa that aren't known to be sound are left out."}, "run_times": ["melt and quench on a learned NEP in LAMMPS, and an anneal on PET-MAD-S 1.6, 6 runs (100 atoms): 850 to 1,045 s each on 4 vCPUs (AMD EPYC).", "r²SCAN+rVV10 relaxation in our DFT code, 6 runs (100 atoms): 131 to 306 s each on 8 vCPUs (AMD EPYC, Intel Xeon).", "r²SCAN optical spectrum and HSE06 levels in our DFT code, 6 runs (100 atoms): 129 to 183 s each on 16 vCPUs (AMD EPYC)."]}